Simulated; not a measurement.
{"material": "amorphous Al₈₅Sc₁₅ oxynitride with 13% N", "nominal_atomic_percent": {"Al": 35.29, "N": 7.6, "O": 50.88, "Sc": 6.23}, "how_its_cells_were_made": "The learned potential PET-MAD-S 1.6 cooled 6 melts of about 100 atoms (starting temperature 3000 to 3400 K) at 66 to 74 K/ps, with its pressure corrected to DFT's, to 45% of their starting temperature, and then to 300 K in a few ps. VASP, in r²SCAN+rVV10 without spin, then relaxed each glass's atoms and volume at 0 K. Springs kept the hot anions from pairing. So fast a quench leaves more disorder than a real glass has, and the composition may really crystallise or unmix.", "cells": 6, "density": {"method": "The volume that VASP's r²SCAN+rVV10 gave after the learned potential's quench.", "known_error": "It was 4% from the measured density (root mean square) in 45 oxide glasses and dense films.", "g_per_cm3": 3.21}, "thermal_conductivity": {"method": "Calculated by the harmonic theory of Allen and Feldman, in r²SCAN+rVV10 without spin, by our plane-wave PAW DFT code. That relaxed each cell's atoms again at its volume, to 0.003 eV/Å, and found its force constants by perturbation theory, at 500 eV and Γ. They were interpolated to 4×4×4 wavevectors, with the long-ranged forces of the Born charges. A mode's diffusivity sums its couplings to the others by the heat flux, and we gave that sum's delta function a Gaussian's standard deviation of 1.5 meV, which is four spacings of the lower half of the modes. The modes have Bose–Einstein statistics, and the structure is frozen at every temperature. Anharmonicity, the long free paths of sound waves, any electrons' heat and a film's interfaces are left out.", "known_error": "It usually reads low, and it failed its check on films. For about 55 bulk oxide glasses at room temperature, it gave a median 0.8 of the measured value, and 0.65 to 1.1 for eight in ten. About a quarter of those were measured as diffusivities, which we multiplied by our own heat capacities. For 19 oxide and nitride films the median was 0.8 too, but that range was 0.5 to 1.6, and it predicted the changes between one laboratory's films no better than assuming none. In–Zn and In–Ga–Zn oxides read 0.45 to 0.75, and no oxide of Hf or Zr could be checked. Other temperatures are nearly unchecked, and the cold values can be much lower still, as Si₃N₄'s was at 100 K.", "numerical_tests": "In tests on three to fourteen oxide cells each, other k-points, a higher cutoff or HSE06 moved the value at 300 K by under 2%. Twice the atoms moved Al₂O₃'s by 2%, and SiO₂'s by −1 ± 8%. VASP's force constants, with our own sum, agreed within 3% in two cells.", "cautions": ["Some of these results are doubtful; see the notes after them."], "at_300_k_w_per_m_k": 1.43, "its_standard_error_over_the_cells": 0.01, "by_cell_at_300_k_w_per_m_k": {"1": 1.42, "2": 1.45, "3": 1.42, "4": 1.38, "5": 1.44, "6": 1.44}, "thermal_diffusivity_at_300_k_mm2_per_s": 0.585, "by_temperature_w_per_m_k": {"100 K": 0.553, "150 K": 0.872, "200 K": 1.12, "250 K": 1.29, "300 K": 1.43, "400 K": 1.59, "500 K": 1.69, "600 K": 1.75}, "notes_on_the_results": {"cautions": ["In cells 2, 4, 5 and 6, halving or doubling the Gaussian changes the value at 100 K by 11 to 12%."]}}, "minimum_thermal_conductivity": {"method": "Cahill and Pohl's formula, for comparison, with the speeds of sound from Voigt's averages of VASP's r²SCAN+rVV10 elastic constants. For those a learned potential proposed how the ions follow a strain.", "known_error": "For about 75 oxides and nitrides, the value at 300 K was a median 1.0 times the measured one, and 0.7 to 1.6 for eight in ten. Such cells' Young's moduli average about a fifth under the measured ones, so the speeds are probably a tenth low.", "longitudinal_and_transverse_speeds_km_per_s": [7.79, 4.26], "at_300_k_w_per_m_k": 1.4, "at_high_temperature_w_per_m_k": 1.8}, "thermodynamics": {"method": "Our harmonic sums over the same r²SCAN+rVV10 modes of our DFT code, at constant volume.", "known_error": "They weren't checked against measurements. They leave out anharmonicity, expansion, the glass transition and the configurational entropy.", "heat_capacity_j_per_g_k": {"100 K": 0.219, "150 K": 0.389, "200 K": 0.54, "250 K": 0.663, "300 K": 0.76, "400 K": 0.892, "500 K": 0.972, "600 K": 1.02}, "vibrational_entropy_at_300_k_j_per_k_and_mole_of_atoms": 13.5, "zero_point_energy_mev_per_atom": 88.5}, "vibrations": {"method": "Our sums over the same harmonic r²SCAN+rVV10 modes and Allen–Feldman diffusivities of our DFT code, with the cells pooled. A participation ratio is 1 where all atoms share a mode's energy equally.", "known_error": "They weren't checked against measurements. In four cells of various glasses, VASP's wavenumbers agreed within about 5 cm⁻¹ (root mean square). So small a cell describes the lowest band poorly, and overstates a localised mode's participation ratio.", "columns": ["per cent of the modes", "their mean diffusivity in mm²/s", "per cent of the conductivity at 300 K", "their mean participation ratio at Γ", "per cent of the infrared intensity at Γ, by the Born charges of every cell"], "by_wavenumber_per_cm": {"0 to 100": [2.2, 1.488, 8.6, 0.29, 0.6], "100 to 200": [11.1, 0.767, 21.2, 0.45, 2.4], "200 to 300": [15.1, 0.677, 23.6, 0.48, 5.5], "300 to 400": [14.7, 0.623, 19.0, 0.5, 9.5], "400 to 500": [12.6, 0.508, 11.6, 0.47, 12.8], "500 to 600": [11.9, 0.381, 6.9, 0.42, 17.0], "600 to 700": [11.4, 0.321, 4.5, 0.36, 21.8], "700 to 800": [10.0, 0.276, 2.7, 0.29, 16.9], "800 to 900": [7.5, 0.27, 1.6, 0.22, 9.6], "900 to 1000": [3.2, 0.209, 0.4, 0.1, 3.2], "1000 to 1100": [0.4, 0.067, 0.0, 0.03, 0.7]}}, "dielectric_response": {"method": "Perturbation theory in r²SCAN+rVV10 by our DFT code, on a shifted 2×2×2 mesh, with the ions' part from the harmonic modes at Γ. One soft mode can dominate that part in a cell, so these are medians over every cell.", "known_error": "These weren't themselves checked against measurements. In 356 oxide cells both constants were a median 2% above those of a method in VASP, whose static constant erred by about 25% against measured oxides. That one was 1.6 to 1.8 times too high for five of nine films with much La or Zr, and only 0.4 to 0.6 of the four highest measured constants, those of Nb₂O₅, SrTa₂O₆, LaLuO₃ and a bismuth borate.", "electronic_dielectric_constant": 3.24, "static_dielectric_constant": 10.5, "mean_born_charges_e": {"Al": 2.73, "N": -2.25, "O": -1.98, "Sc": 3.53}}, "run_times": ["r²SCAN+rVV10 relaxation, perturbation theory with a field and Allen–Feldman sums in our DFT code, 6 runs (99 to 101 atoms): 336 to 415 s each on 16 vCPUs (AMD EPYC)."]}